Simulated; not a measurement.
{"title": "On AgCl(100), one Ag atom takes 1 NMe₂ in exchange for the surface's halide", "sort": "ligand exchange", "process": "A model of a step in thermal atomic layer etching. Materials and reagents are varied systematically, so this pair needn't be a known or workable etch.", "surface": "AgCl(100). The reacting atom is one of the top Ag atoms, chosen for its low coordination. It starts with 4 Cl as neighbours, of which no Cl is terminal.", "notation": "Each energy is that of its equation's right side less the left, so it's negative where energy is released. What isn't in square brackets is a gas. NMe₂ is dimethylamide.", "series": [{"series": "On chlorides, heavier halides and chlorinated surfaces, a metal atom takes 1 NMe₂ in exchange for the surface's halide", "what_changes": "the surface", "here": "AgCl(100)"}, {"series": "On AgCl(100), one Ag atom takes 1 of an anionic ligand in exchange for the surface's halide", "what_changes": "the ligand", "here": "NMe₂"}, {"series": "On chlorides, heavier halides and chlorinated surfaces, a metal atom takes as many NMe₂ as its valence", "what_changes": "the surface", "here": "AgCl(100)"}], "method": {"slab": "The slab was cut from the crystal, at r²SCAN+rVV10's lattice, as a stoichiometric and nonpolar one whose ending the learned potential PET-MAD chose. Both its sides were relaxed in r²SCAN+rVV10 before its lowest atoms were held. As it relaxed, its top layer sheared, which made the Ag–Cl bonds there very uneven. For this record DFT relaxed all but the 24 held atoms of the slab's 96 (Ag₄₈Cl₄₈), in a periodic cell of 14.02 by 14.02 Å at 67° (1.81 nm²) that is 27.5 Å high.", "dft": "Plane-wave PAW DFT in our DFT code, with a cutoff of 570 eV (around which the plane waves fade out), the Γ point alone, Gaussian smearing of 0.02 eV and a dipole correction. Each gas is one molecule in a box, at the same cutoff. Structures were converged on r²SCAN+rVV10's own forces, to 0.03 eV/Å unless a doubt says otherwise, by our optimiser, in which a learned potential only chooses the next point. Each energy is then a single point with a search for lower electronic states, magnetic ones included. The values in HSE06-D3(BJ), rev-vdW-DF2, RPBE and ωB97M-V are such single points on r²SCAN+rVV10's structures, and not those methods' own minima or saddles. RPBE has no dispersion term, so can put a state that dispersion binds, as it does a large adsorbed molecule, far too high.", "search": "Each changed surface was searched with the potential PET-MAD-S 1.6, learned from r²SCAN without spin, with D3(BJ) added, in 144 to 528 relaxations from random starts, short hot dynamics, ligands placed anew and hops of anions. Only forms in which every ligand is whole and bonded to the reacting atom, and no other metal atom has moved by over 1.6 Å, were counted. Those counts include a deeper search, from new starts and with more moves of anions, for the surface without its Ag atom and 1 Cl. The vacancy was also searched without the limit on moves, which gained 0.1 eV at most. Molecules' shapes and spins were searched with the learned potential OrbMol-v2. DFT relaxed the lowest one or few of each, and its own lowest is given. A lower form may exist.", "crystal": "The bulk crystal is AgCl in the space group Fm-3m, relaxed in r²SCAN+rVV10, with a 7×7×7 mesh of k-points."}, "known_errors": ["This sort missed our check against the temperatures at which chlorosilanes and TiCl₄ begin to etch fluoride powders, which tests only an order. Over 17 cases, the energy of an atom's whole removal from one flat face in r²SCAN+rVV10 put 28 of 38 like pairs (74%) in the measured order, where the mark was 75% and chance gives 50%. Those cases rest on seven slabs, and no other ligand or sort of surface was tested.", "A search with twice the effort and another seed led DFT to a form of one of the changed surfaces over 0.1 eV lower in 11 of 46 repeated cases (by up to 1.33 eV). Those repeats were made without any deeper search. On halides, slabs with 1.5 to 2.1 times the atoms changed 12 cases' energies by 0.076 eV on average (2.1% of their mean size), and by at most 0.22. VASP, on the same structures and where it found the same total moments, changed 26 cases' energies by 0.035 eV on average (1.3% of their mean size), and by at most 0.18. A finer k-mesh changed 24 cases' energies by 0.007 eV on average (0.2% of their mean size), and by at most 0.08.", "With two or more ligands on the atom, one search alone can miss a far lower form. ", "Molecules and crystals passed our check of the changes between like cases, against measured or tabulated enthalpies, which include the vibrations that these energies lack. r²SCAN+rVV10's mean errors, with their shares of the enthalpies' mean size, were 0.17 eV (5%) for 19 sublimations of halides, 0.10 eV (9%) for 13 gaseous dimers and adducts, 0.31 eV (33%) for 9 gas reactions that each exchange two to four F for Cl (half of it from InF₃ alone) and 0.33 eV (35%) for 4 reactions that form gaseous acetylacetonates. In the first two groups its values mostly lie above the enthalpies. On r²SCAN+rVV10's structures the four shares were 4, 8, 50 and 52% in HSE06-D3(BJ); 11, 10, 39 and 46% in rev-vdW-DF2; 43, 42, 41 and 53% in RPBE; 4, 5, 35 and 24% in ωB97M-V.", "Energies are electronic ones, extrapolated to no smearing, with no zero-point, thermal or entropy terms and no spin–orbit coupling. They hold for this slab and coverage, and the slab's size wasn't varied for this case.", "These are differences between minima. No barrier was calculated, nor any decomposition of the ligands, and each gas is the one written molecule, though some would condense or form larger ones."], "doubts": ["Some of these results are doubtful; see the notes after them."], "values": [{"quantity": "energy to take up the last ligand from its acid", "definition": "[the starting surface] + HNMe₂ → [the surface with 1 NMe₂ on its Ag atom and 1 Cl fewer] + HCl", "eV": {"r²SCAN+rVV10": 1.51, "HSE06-D3(BJ)": 1.65, "rev-vdW-DF2": 1.14, "RPBE": 1.41}, "agreement": "The 3 methods with dispersion agree on the sign, and span 0.51 eV, or 34% of r²SCAN+rVV10's value. RPBE, without dispersion, has the same sign as r²SCAN+rVV10."}, {"quantity": "energy for the atom to leave with its ligands", "definition": "[the surface with 1 NMe₂ on its Ag atom and 1 Cl fewer] → [the surface without its Ag atom and 1 Cl] + Ag(NMe₂)", "eV": {"r²SCAN+rVV10": 3.18, "HSE06-D3(BJ)": 3.03, "rev-vdW-DF2": 2.68, "RPBE": 1.12}, "agreement": "The 3 methods with dispersion agree on the sign, and span 0.50 eV, or 16% of r²SCAN+rVV10's value. RPBE, without dispersion, has the same sign as r²SCAN+rVV10."}, {"quantity": "energy for the atom to leave as its plain halide", "definition": "[the starting surface] → [the surface without its Ag atom and 1 Cl] + AgCl", "eV": {"r²SCAN+rVV10": 3.09, "HSE06-D3(BJ)": 2.92, "rev-vdW-DF2": 2.4, "RPBE": 0.99, "ωB97M-V": 3.15}, "agreement": "The 4 methods with dispersion agree on the sign, and span 0.75 eV, or 24% of r²SCAN+rVV10's value. RPBE, without dispersion, has the same sign as r²SCAN+rVV10."}, {"quantity": "energy of the whole removal from this site", "definition": "[the starting surface] + HNMe₂ → [the surface without its Ag atom and 1 Cl] + Ag(NMe₂) + HCl", "eV": {"r²SCAN+rVV10": 4.69, "HSE06-D3(BJ)": 4.68, "rev-vdW-DF2": 3.82, "RPBE": 2.54, "ωB97M-V": 5.04}, "agreement": "The 4 methods with dispersion agree on the sign, and span 1.22 eV, or 26% of r²SCAN+rVV10's value. RPBE, without dispersion, has the same sign as r²SCAN+rVV10."}, {"quantity": "energy of the whole removal from the bulk crystal", "definition": "[one Ag atom's share of the bulk crystal] + HNMe₂ → Ag(NMe₂) + HCl", "eV": {"r²SCAN+rVV10": 4.14, "HSE06-D3(BJ)": 4.2, "rev-vdW-DF2": 3.49, "RPBE": 2.6, "ωB97M-V": 4.25}, "agreement": "The 4 methods with dispersion agree on the sign, and span 0.76 eV, or 18% of r²SCAN+rVV10's value. RPBE, without dispersion, has the same sign as r²SCAN+rVV10."}], "notes": ["With 1 NMe₂, 3 of the surface's own Cl have gone to new sites, and that state's energy includes this, on which the methods can differ much."], "states": {"about": "All of these are r²SCAN+rVV10's, unless a key names another method. An atom's number is its place in the cell, and a bonded neighbour is any atom within about 1.3 times the sum of the covalent radii. A slab's gap and edges are those of the whole thin slab at its k-points, surface states and underside included, so they aren't the material's own. Where a molecule has no bound empty level, its LUMO is a state of its box. The dipole is the whole cell's, and is positive where its positive end is on top. Numbers differ from state to state. Positions are those of the reacting atom, its ligands and their bonded neighbours, or of the atoms around a vacancy, with the vacuum along +z.", "each": [{"state": "the starting surface", "formula": "Ag₄₈Cl₄₈", "bonded_neighbours_Å": {"Ag46": "Cl79 2.55, Cl84 2.58, Cl71 2.71, Cl83 2.85"}, "bonds_that_tie_it_to_the_surface_Å": {"Ag46": [2.55, 2.58, 2.71, 2.85]}, "bader_charges_e": {"Ag46": 0.59}, "gap_eV": {"r²SCAN+rVV10": 1.77, "HSE06-D3(BJ)": 2.72}, "band_edges_from_the_vacuum_eV": {"r²SCAN+rVV10": {"highest_filled": -6.19, "lowest_empty": -4.42}, "HSE06-D3(BJ)": {"highest_filled": -6.84, "lowest_empty": -4.13}}, "dipole_e_Å": -0.01, "positions_Å": "Ag46 6.80 3.59 14.07; Cl71 6.50 4.35 11.48; Cl79 9.25 3.05 14.49; Cl83 6.01 0.88 14.49; Cl84 4.42 4.50 14.48"}, {"state": "the surface with 1 NMe₂ on its Ag atom and 1 Cl fewer", "formula": "Ag₄₈C₂H₆NCl₄₇", "other_starts_relaxed_by_dft_lie_higher_by_eV": [0.01, 0.01, 0.01], "bonded_neighbours_Å": {"Ag46": "N96 2.11, Cl71 2.42, Ag47 2.92, Ag43 3.16"}, "bonds_that_tie_it_to_the_surface_Å": {"Ag46": [2.42]}, "ligands'_bonds_to_metal_atoms_Å": ["NMe₂: N96–Ag43 2.16, N96–Ag46 2.11"], "rise_from_its_starting_place_Å": -0.27, "bader_charges_e": {"Ag46": 0.48, "N96": -1.04, "sum over the ligands": -0.35}, "gap_eV": {"r²SCAN+rVV10": 1.16, "HSE06-D3(BJ)": 1.95}, "band_edges_from_the_vacuum_eV": {"r²SCAN+rVV10": {"highest_filled": -5.37, "lowest_empty": -4.2}, "HSE06-D3(BJ)": {"highest_filled": -5.89, "lowest_empty": -3.94}}, "dipole_e_Å": 0.17, "positions_Å": "Ag43 9.19 1.46 14.77; Ag46 6.82 3.31 13.80; Ag47 4.06 2.37 14.03; Cl71 6.40 4.33 11.64; N96 7.36 2.29 15.56; C97 6.47 1.24 16.04; C98 7.55 3.28 16.63; H99 5.49 1.64 16.37; H100 6.91 0.72 16.91; H101 6.29 0.50 15.26; H102 6.60 3.73 16.93; H103 8.23 4.07 16.30; H104 7.99 2.79 17.51"}, {"state": "HNMe₂", "formula": "C₂H₇N", "bonded_neighbours_Å": {"H1": "N2 1.01"}, "bader_charges_e": {"H1": 0.34, "N2": -1.03}}, {"state": "HCl", "formula": "HCl", "bonded_neighbours_Å": {"H1": "Cl2 1.28"}, "bader_charges_e": {"H1": 0.29, "Cl2": -0.29}}, {"state": "the surface without its Ag atom and 1 Cl", "formula": "Ag₄₇Cl₄₇", "other_starts_relaxed_by_dft_lie_higher_by_eV": [0.01, 0.16], "bonded_neighbours_Å": {"Cl69": "Ag24 2.60, Ag30 2.71, Ag34 2.71, Ag33 2.76, Ag32 2.86", "Cl82": "Ag39 2.48, Ag46 2.49, Ag34 2.65", "Ag34": "Cl82 2.65, Cl69 2.71, Cl58 2.76, Cl66 2.82, Cl67 2.84, Cl52 2.86", "Cl81": "Ag45 2.51, Ag33 2.61, Ag38 2.66", "Ag24": "Cl69 2.60, Cl77 2.65, Cl54 2.75, Cl60 2.76, Cl58 2.77", "Ag41": "Cl79 2.47, Cl74 2.50, Cl54 2.70", "Ag33": "Cl81 2.61, Cl68 2.69, Cl69 2.76, Cl66 2.79, Cl62 2.82", "Ag46": "Cl82 2.49, Cl72 2.54, Cl66 2.76"}, "gap_eV": {"r²SCAN+rVV10": 1.71, "HSE06-D3(BJ)": 2.66}, "dipole_e_Å": -0.06, "positions_Å": "Ag24 9.19 3.85 11.72; Ag33 3.93 4.81 11.72; Ag34 5.93 1.69 11.89; Ag41 9.21 6.26 14.03; Ag46 3.26 1.93 14.31; Cl69 6.64 4.30 11.65; Cl81 3.79 4.83 14.33; Cl82 5.59 1.06 14.45"}, {"state": "Ag(NMe₂)", "formula": "AgC₂H₆N", "other_starts_relaxed_by_dft_lie_higher_by_eV": [0.0], "bonded_neighbours_Å": {"Ag1": "N2 2.06"}, "bader_charges_e": {"Ag1": 0.33, "N2": -0.97}, "homo_lumo_gap_eV": {"r²SCAN+rVV10": 1.51, "HSE06-D3(BJ)": 2.13}, "positions_Å": "Ag1 7.66 9.37 9.77; N2 7.61 8.07 8.17; C3 8.86 7.36 7.98; C4 7.22 8.72 6.93; H5 9.17 6.88 8.91; H6 9.70 7.99 7.62; H7 8.71 6.58 7.23; H8 6.28 9.26 7.06; H9 7.06 7.94 6.17; H10 7.97 9.41 6.52"}, {"state": "AgCl", "formula": "AgCl", "bonded_neighbours_Å": {"Ag1": "Cl2 2.28"}, "bader_charges_e": {"Ag1": 0.55, "Cl2": -0.55}}]}, "notes_on_the_results": {"doubts": ["As it relaxed in r²SCAN+rVV10, the slab sheared. Every Ag now has another at about 3.1 Å, against 3.9 in the crystal, so this may not be the real face.", "In the surface with 1 NMe₂ on its Ag atom and 1 Cl fewer, 7 atoms that lay over 6 Å from the site have moved by over 0.9 Å, so its energy includes a wider rearrangement, and may depend on the cell."]}, "run_times": ["r²SCAN+rVV10 relaxation in our DFT code, with the learned potential PET-MAD choosing the steps, 11 runs (94 to 104 atoms): 35 to 151 s each on 16 vCPUs (AMD EPYC).", "r²SCAN+rVV10 single point in our DFT code, with a search for lower electronic states, 11 runs (94 to 104 atoms): 94 to 153 s each on 16 vCPUs (AMD EPYC).", "search for low forms with the learned potential PET-MAD and D3(BJ), 5 runs (94 to 104 atoms): 1,181 to 2,705 s each on 16 vCPUs (AMD EPYC, Intel Xeon).", "search for low forms with the learned potential PET-MAD and D3(BJ) (96 atoms): 1,474 s on 32 vCPUs (AMD EPYC).", "rev-vdW-DF2 single point in our DFT code, with a search for lower electronic states, 4 runs (94 to 104 atoms): 47 to 72 s each on 16 vCPUs (AMD EPYC).", "RPBE single point in our DFT code, with a search for lower electronic states, 4 runs (94 to 104 atoms): 36 to 53 s each on 16 vCPUs (AMD EPYC).", "HSE06-D3(BJ) single point in our DFT code, with a search for lower electronic states, 3 runs (94 to 96 atoms): 20 to 24 s each on one H200.", "ωB97M-V single point in our DFT code, with a search for lower electronic states, 3 runs (94 to 96 atoms): 50 to 63 s each on one H200.", "HSE06-D3(BJ) single point in our DFT code, with a search for lower electronic states (104 atoms): 586 s on 16 vCPUs (AMD EPYC).", "search for a molecule's low forms with the learned potential OrbMol-v2, 4 runs (2 to 10 atoms): 9 to 32 s each on 8 vCPUs (AMD EPYC).", "r²SCAN+rVV10 relaxation of a molecule in our DFT code, with the learned potential OrbMol-v2 choosing the steps, 5 runs (2 to 10 atoms): 13 to 196 s each on 16 vCPUs (AMD EPYC).", "r²SCAN+rVV10 single point of a molecule in our DFT code, with a search for lower electronic states, 5 runs (2 to 10 atoms): 37 to 91 s each on 8 vCPUs (AMD EPYC).", "rev-vdW-DF2 single point of a molecule in our DFT code, with a search for lower electronic states, 4 runs (2 to 10 atoms): 21 to 42 s each on 8 vCPUs (AMD EPYC).", "RPBE single point of a molecule in our DFT code, with a search for lower electronic states, 4 runs (2 to 10 atoms): 9 to 25 s each on 8 vCPUs (AMD EPYC).", "HSE06-D3(BJ) single point of a molecule in our DFT code, with a search for lower electronic states, 4 runs (2 to 10 atoms): 17 to 50 s each on 8 vCPUs (AMD EPYC).", "ωB97M-V single point of a molecule in our DFT code, with a search for lower electronic states, 3 runs (2 to 10 atoms): 60 to 83 s each on 8 vCPUs (AMD EPYC).", "a run of our DFT code that needed more memory (10 atoms): 53 s on 8 vCPUs (AMD EPYC).", "ωB97M-V single point of a molecule in our DFT code, with a search for lower electronic states (10 atoms): 20 s on one H100.", "r²SCAN+rVV10 single point of the bulk crystal in our DFT code, with a search for lower electronic states (2 atoms): 4 s on 16 vCPUs (AMD EPYC).", "rev-vdW-DF2 single point of the bulk crystal in our DFT code, with a search for lower electronic states (2 atoms): 7 s on 16 vCPUs (AMD EPYC).", "RPBE single point of the bulk crystal in our DFT code, with a search for lower electronic states (2 atoms): 3 s on 16 vCPUs (AMD EPYC).", "HSE06-D3(BJ) single point of the bulk crystal in our DFT code, with a search for lower electronic states (2 atoms): 17 s on one H200.", "ωB97M-V single point of the bulk crystal in our DFT code, with a search for lower electronic states (2 atoms): 15 s on one H200."]}